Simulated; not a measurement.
{"title": "On chlorinated monoclinic HfO₂(-111), with 9.2 Cl per nm², one Hf atom takes 1 SCH₃ in exchange for the surface's halide", "sort": "ligand exchange", "process": "A model of a step in thermal atomic layer etching. Materials and reagents are varied systematically, so this pair needn't be a known or workable etch.", "surface": "chlorinated monoclinic HfO₂(-111), with 9.2 Cl per nm². The reacting atom is one of the top Hf atoms, chosen for its bonds to Cl. As prepared it has 4 O and 3 Cl as neighbours, of which no Cl is terminal. But the starting surface here is a rebuilt form that a search found, 0.76 eV below the prepared one in r²SCAN+rVV10, in which the Hf atom has already come out onto the surface, 3.2 Å from its site, and has 5 Cl and 1 O as neighbours. Some O and Cl have also changed sites.", "notation": "Each energy is that of its equation's right side less the left, so it's negative where energy is released. What isn't in square brackets is a gas.", "series": [{"series": "On chlorides, heavier halides and chlorinated surfaces, a metal atom takes 1 SCH₃ in exchange for the surface's halide", "what_changes": "the surface", "here": "chlorinated monoclinic HfO₂(-111), with 9.2 Cl per nm²"}, {"series": "On chlorinated monoclinic HfO₂(-111), with 9.2 Cl per nm², one Hf atom takes 1 of an anionic ligand in exchange for the surface's halide", "what_changes": "the ligand", "here": "SCH₃"}, {"series": "On chlorinated monoclinic HfO₂(-111), with 9.2 Cl per nm², one Hf atom takes one SCH₃ after another", "what_changes": "their number", "here": 1}], "method": {"slab": "The slab was cut from the bulk crystal, with 3 trilayers, of which the lowest is held. Some of the top layer's O were each exchanged for two Cl, at places that were sought with the learned potential PET-MAD and ranked in r²SCAN+rVV10. Its back has the same ending, which is held too. For this record DFT relaxed all but the 42 held atoms of the slab's 120 (Hf₃₆O₆₀Cl₂₄), in a periodic cell of 11.87 by 12.09 Å at 114° (1.31 nm²) that is 30 Å high.", "dft": "Plane-wave PAW DFT in our DFT code, with a cutoff of 570 eV (around which the plane waves fade out), the Γ point alone, Gaussian smearing of 0.02 eV and a dipole correction. Each gas is one molecule in a box, at the same cutoff. Structures were converged on r²SCAN+rVV10's own forces, to 0.03 eV/Å unless a doubt says otherwise, by our optimiser, in which a learned potential only chooses the next point. Each energy is then a single point with a search for lower electronic states, magnetic ones included. The values in HSE06-D3(BJ), rev-vdW-DF2, RPBE and ωB97M-V are such single points on r²SCAN+rVV10's structures, and not those methods' own minima or saddles. RPBE has no dispersion term, so can put a state that dispersion binds, as it does a large adsorbed molecule, far too high.", "search": "Each changed surface was searched with the potential PET-MAD-S 1.6, learned from r²SCAN without spin, with D3(BJ) added, in 288 to 528 relaxations from random starts, short hot dynamics, ligands placed anew and hops of anions. Only forms in which every ligand is whole and bonded to the reacting atom, and no other metal atom has moved by over 1.6 Å, were counted. Those counts include a deeper search, from new starts and with more moves of anions, for the starting surface, the surface with 1 SCH₃ on its Hf atom and 1 Cl fewer and the surface without its Hf atom and 4 Cl. The prepared surface stays the start unless DFT puts another form over 0.1 eV lower. The vacancy was also searched without the limit on moves, which gained 0.1 eV at most. More starts were then made from these states' forms and their relatives' (with other ligands, or more or fewer, on this slab or a like one), and most were first relaxed and ranked with a second learned potential. Such a start led DFT to the given form of [the starting surface] and [the surface with 1 SCH₃ on its Hf atom and 1 Cl fewer]. This record's counts and times leave out that ranking, and the starts that weren't kept. Molecules' shapes and spins were searched with the learned potential OrbMol-v2. DFT relaxed the lowest one or few of each, and its own lowest is given. A lower form may exist."}, "known_errors": ["This sort missed our check against the temperatures at which chlorosilanes and TiCl₄ begin to etch fluoride powders, which tests only an order. Over 17 cases, the energy of an atom's whole removal from one flat face in r²SCAN+rVV10 put 28 of 38 like pairs (74%) in the measured order, where the mark was 75% and chance gives 50%. Those cases rest on seven slabs, and no other ligand or sort of surface was tested.", "A search with twice the effort and another seed led DFT to a form of one of the changed surfaces over 0.1 eV lower in 11 of 46 repeated cases (by up to 1.33 eV). Those repeats were made without any deeper search. On halides, slabs with 1.5 to 2.1 times the atoms changed 12 cases' energies by 0.076 eV on average (2.1% of their mean size), and by at most 0.22. VASP, on the same structures and where it found the same total moments, changed 26 cases' energies by 0.035 eV on average (1.3% of their mean size), and by at most 0.18. A finer k-mesh changed 24 cases' energies by 0.007 eV on average (0.2% of their mean size), and by at most 0.08.", "With two or more ligands on the atom, one search alone can miss a far lower form. ", "Molecules and crystals passed our check of the changes between like cases, against measured or tabulated enthalpies, which include the vibrations that these energies lack. r²SCAN+rVV10's mean errors, with their shares of the enthalpies' mean size, were 0.17 eV (5%) for 19 sublimations of halides, 0.10 eV (9%) for 13 gaseous dimers and adducts, 0.31 eV (33%) for 9 gas reactions that each exchange two to four F for Cl (half of it from InF₃ alone) and 0.33 eV (35%) for 4 reactions that form gaseous acetylacetonates. In the first two groups its values mostly lie above the enthalpies. On r²SCAN+rVV10's structures the four shares were 4, 8, 50 and 52% in HSE06-D3(BJ); 11, 10, 39 and 46% in rev-vdW-DF2; 43, 42, 41 and 53% in RPBE; 4, 5, 35 and 24% in ωB97M-V.", "Energies are electronic ones, extrapolated to no smearing, with no zero-point, thermal or entropy terms and no spin–orbit coupling. They hold for this slab and coverage, and the slab's size wasn't varied for this case.", "These are differences between minima. No barrier was calculated, nor any decomposition of the ligands, and each gas is the one written molecule, though some would condense or form larger ones."], "doubts": ["Its Cl are crowded, as close as about 3 Å, so taking one off also releases strain."], "values": [{"quantity": "energy to take up the last ligand from its acid", "definition": "[the starting surface] + CH₃SH → [the surface with 1 SCH₃ on its Hf atom and 1 Cl fewer] + HCl", "eV": {"r²SCAN+rVV10": 0.21, "HSE06-D3(BJ)": 0.1, "rev-vdW-DF2": 0.19, "RPBE": 0.42, "ωB97M-V": 0.24}, "agreement": "The 4 methods with dispersion agree on the sign, and span 0.14 eV, or 67% of r²SCAN+rVV10's value. RPBE, without dispersion, has the same sign as r²SCAN+rVV10."}, {"quantity": "energy for the atom to leave with its ligands", "definition": "[the surface with 1 SCH₃ on its Hf atom and 1 Cl fewer] → [the surface without its Hf atom and 4 Cl] + HfCl₃(SCH₃)", "eV": {"r²SCAN+rVV10": 2.73, "HSE06-D3(BJ)": 3.09, "rev-vdW-DF2": 2.32, "ωB97M-V": 2.97}}, {"quantity": "energy for the atom to leave as its plain halide", "definition": "[the starting surface] → [the surface without its Hf atom and 4 Cl] + HfCl₄", "eV": {"r²SCAN+rVV10": 2.27, "HSE06-D3(BJ)": 2.53, "rev-vdW-DF2": 1.85, "RPBE": 0.02, "ωB97M-V": 2.51}, "agreement": "The 4 methods with dispersion agree on the sign, and span 0.68 eV, or 30% of r²SCAN+rVV10's value."}, {"quantity": "energy of the whole removal from this site", "definition": "[the starting surface] + CH₃SH → [the surface without its Hf atom and 4 Cl] + HfCl₃(SCH₃) + HCl", "eV": {"r²SCAN+rVV10": 2.94, "HSE06-D3(BJ)": 3.18, "rev-vdW-DF2": 2.5, "ωB97M-V": 3.21}}], "notes": ["Around the vacancy, 1 of the surface's own O has changed site. That state's energy includes this, on which the methods can differ much."], "states": {"about": "All of these are r²SCAN+rVV10's, unless a key names another method. An atom's number is its place in the cell, and a bonded neighbour is any atom within about 1.3 times the sum of the covalent radii. A slab's gap and edges are those of the whole thin slab at its k-points, surface states and underside included, so they aren't the material's own. Where a molecule has no bound empty level, its LUMO is a state of its box. The dipole is the whole cell's, and is positive where its positive end is on top. Numbers differ from state to state. Positions are those of the reacting atom, its ligands and their bonded neighbours, or of the atoms around a vacancy, with the vacuum along +z.", "each": [{"state": "the starting surface", "formula": "Hf₃₆O₆₀Cl₂₄", "other_starts_relaxed_by_dft_lie_higher_by_eV": [0.72, 0.72, 0.75, 0.76], "bonded_neighbours_Å": {"Hf107": "O104 2.06, Cl109 2.29, Cl110 2.34, Cl120 2.50, Cl114 2.52, Cl116 2.86"}, "bonds_that_tie_it_to_the_surface_Å": {"Hf107": [2.06, 2.5, 2.52, 2.86]}, "bader_charges_e": {"Hf107": 2.5}, "gap_eV": {"r²SCAN+rVV10": 3.55, "HSE06-D3(BJ)": 4.51}, "band_edges_from_the_vacuum_eV": {"r²SCAN+rVV10": {"highest_filled": -7.9, "lowest_empty": -4.36}, "HSE06-D3(BJ)": {"highest_filled": -8.5, "lowest_empty": -4.0}}, "dipole_e_Å": -0.1, "positions_Å": "O104 6.71 9.08 15.71; Hf107 6.29 8.54 17.65; Cl109 7.94 8.76 19.23; Cl110 4.61 7.65 19.00; Cl114 7.03 6.25 16.92; Cl116 3.93 8.69 16.04; Cl120 5.54 10.93 17.63"}, {"state": "the surface with 1 SCH₃ on its Hf atom and 1 Cl fewer", "formula": "Hf₃₆CH₃SO₆₀Cl₂₃", "other_starts_relaxed_by_dft_lie_higher_by_eV": [0.66, 0.66, 0.83, 0.87, 0.98, 1.13], "bonded_neighbours_Å": {"Hf107": "O104 2.08, Cl109 2.31, Cl110 2.34, Cl119 2.50, Cl115 2.86, S120 2.53"}, "bonds_that_tie_it_to_the_surface_Å": {"Hf107": [2.08, 2.5, 2.86]}, "ligands'_bonds_to_metal_atoms_Å": ["SCH₃: S120–Hf89 2.66, S120–Hf107 2.53"], "rise_from_its_starting_place_Å": 0.05, "bader_charges_e": {"Hf107": 2.46, "S120": -0.66, "sum over the ligands": -0.53}, "gap_eV": {"r²SCAN+rVV10": 3.08, "HSE06-D3(BJ)": 3.95}, "band_edges_from_the_vacuum_eV": {"r²SCAN+rVV10": {"highest_filled": -7.25, "lowest_empty": -4.17}, "HSE06-D3(BJ)": {"highest_filled": -7.76, "lowest_empty": -3.82}}, "dipole_e_Å": 0.03, "positions_Å": "Hf89 7.84 5.38 14.56; O104 6.66 9.13 15.71; Hf107 6.27 8.65 17.69; Cl109 7.88 8.94 19.32; Cl110 4.62 7.73 19.08; Cl115 3.91 8.72 16.08; Cl119 5.50 11.03 17.62; S120 7.12 6.40 16.92; C121 7.80 5.51 18.35; H122 7.07 4.80 18.72; H123 8.05 6.24 19.12; H124 8.71 5.00 18.03"}, {"state": "CH₃SH", "formula": "CH₄S", "bonded_neighbours_Å": {"H1": "S2 1.34"}, "bader_charges_e": {"H1": -0.06, "S2": 0.02}}, {"state": "HCl", "formula": "HCl", "bonded_neighbours_Å": {"H1": "Cl2 1.28"}, "bader_charges_e": {"H1": 0.29, "Cl2": -0.29}}, {"state": "the surface without its Hf atom and 4 Cl", "formula": "Hf₃₅O₆₀Cl₂₀", "other_starts_relaxed_by_dft_lie_higher_by_eV": [0.0, 0.5], "bonded_neighbours_Å": {"Cl115": "Hf94 2.48, Hf101 2.60", "O104": "Hf88 1.93, Hf101 1.98", "Hf101": "O104 1.98, O98 1.98, O77 2.00, O93 2.15, O87 2.29, Cl115 2.60", "Hf94": "O99 2.06, O85 2.11, O82 2.12, O93 2.16, O73 2.22, Cl115 2.48, Cl111 2.68", "Cl108": "Hf59 2.53, Hf89 2.55", "Cl109": "Hf95 2.54, Hf100 2.62", "Hf89": "O105 2.04, O80 2.05, O85 2.20, O83 2.25, O71 2.34, Cl114 2.38, Cl108 2.55", "Hf88": "O104 1.93, O84 2.08, O92 2.14, O79 2.20, O72 2.24, O87 2.26, Cl113 2.69"}, "gap_eV": {"r²SCAN+rVV10": 3.48, "HSE06-D3(BJ)": 4.45}, "positions_Å": "Hf88 2.24 9.04 14.48; Hf89 7.80 5.41 14.71; Hf94 8.46 9.37 14.71; Hf101 5.12 10.62 14.81; O104 3.85 9.27 15.52; Cl108 5.81 6.82 13.96; Cl109 3.71 5.14 16.27; Cl115 6.57 9.03 16.29"}, {"state": "HfCl₃(SCH₃)", "formula": "HfCH₃SCl₃", "bonded_neighbours_Å": {"Hf1": "Cl4 2.30, Cl3 2.32, Cl2 2.32, S5 2.37"}, "bader_charges_e": {"Hf1": 2.32, "Cl2": -0.62, "Cl3": -0.62, "Cl4": -0.6, "S5": -0.51}, "homo_lumo_gap_eV": {"r²SCAN+rVV10": 4.11, "HSE06-D3(BJ)": 4.95}, "positions_Å": "Hf1 8.46 8.24 9.87; Cl2 9.79 6.35 9.70; Cl3 6.23 7.64 9.93; Cl4 9.03 9.48 11.72; S5 8.85 9.63 7.99; C6 8.28 8.26 6.91; H7 7.41 8.60 6.35; H8 7.99 7.36 7.46; H9 9.09 7.99 6.24"}, {"state": "HfCl₄", "formula": "HfCl₄", "bonded_neighbours_Å": {"Hf1": "Cl5 2.30, Cl4 2.30, Cl2 2.30, Cl3 2.30"}, "bader_charges_e": {"Hf1": 2.39, "Cl5": -0.6}}]}, "run_times": ["r²SCAN+rVV10 relaxation in our DFT code, with the learned potential PET-MAD choosing the steps, 24 runs (115 to 124 atoms): 49 to 455 s each on 16 vCPUs (AMD EPYC, AMD EPYC 9755, Intel Xeon).", "r²SCAN+rVV10 single point in our DFT code, with a search for lower electronic states, 24 runs (115 to 124 atoms): 109 to 438 s each on 16 vCPUs (AMD EPYC, AMD EPYC 9755, Intel Xeon).", "search for low forms with the learned potential PET-MAD and D3(BJ), 4 runs (115 to 124 atoms): 1,262 to 3,510 s each on 16 vCPUs (AMD EPYC, Intel Xeon).", "search for low forms with the learned potential PET-MAD and D3(BJ), 3 runs (115 to 120 atoms): 1,703 to 2,134 s each on 32 vCPUs (AMD EPYC, Intel Xeon).", "rev-vdW-DF2 single point in our DFT code, with a search for lower electronic states, 4 runs (115 to 124 atoms): 59 to 175 s each on 16 vCPUs (AMD EPYC, AMD EPYC 9755).", "RPBE single point in our DFT code, with a search for lower electronic states, 4 runs (115 to 124 atoms): 42 to 152 s each on 16 vCPUs (AMD EPYC, AMD EPYC 9755).", "HSE06-D3(BJ) single point in our DFT code, with a search for lower electronic states, 2 runs (120 to 124 atoms): 22 to 33 s each on one H100.", "ωB97M-V single point in our DFT code, with a search for lower electronic states, 2 runs (120 to 124 atoms): 70 to 77 s each on one H100.", "search for a molecule's low forms with the learned potential OrbMol-v2, 4 runs (2 to 9 atoms): 9 to 20 s each on 8 vCPUs (AMD EPYC, Intel Xeon).", "r²SCAN+rVV10 relaxation of a molecule in our DFT code, with the learned potential OrbMol-v2 choosing the steps, 4 runs (2 to 9 atoms): 13 to 63 s each on 16 vCPUs (AMD EPYC, Intel Xeon).", "r²SCAN+rVV10 single point of a molecule in our DFT code, with a search for lower electronic states, 4 runs (2 to 9 atoms): 37 to 87 s each on 8 vCPUs (AMD EPYC, AMD EPYC 9755).", "rev-vdW-DF2 single point of a molecule in our DFT code, with a search for lower electronic states, 4 runs (2 to 9 atoms): 21 to 171 s each on 8 vCPUs (AMD EPYC, Intel Xeon).", "RPBE single point of a molecule in our DFT code, with a search for lower electronic states, 4 runs (2 to 9 atoms): 9 to 99 s each on 8 vCPUs (AMD EPYC, Intel Xeon).", "HSE06-D3(BJ) single point of a molecule in our DFT code, with a search for lower electronic states, 2 runs (2 to 6 atoms): 17 to 25 s each on 8 vCPUs (AMD EPYC).", "ωB97M-V single point of a molecule in our DFT code, with a search for lower electronic states, 2 runs (2 to 6 atoms): 60 to 85 s each on 8 vCPUs (AMD EPYC).", "HSE06-D3(BJ) single point in our DFT code, with a search for lower electronic states (115 atoms): 23 s on one H200.", "ωB97M-V single point in our DFT code, with a search for lower electronic states (115 atoms): 60 s on one H200.", "HSE06-D3(BJ) single point of a molecule in our DFT code, with a search for lower electronic states, 2 runs (5 to 9 atoms): 12 to 15 s each on one H100.", "ωB97M-V single point of a molecule in our DFT code, with a search for lower electronic states (9 atoms): 29 s on one H100.", "ωB97M-V single point of a molecule in our DFT code, with a search for lower electronic states (5 atoms): 16 s on one H200.", "HSE06-D3(BJ) single point in our DFT code, with a search for lower electronic states (115 atoms): 547 s on 16 vCPUs (AMD EPYC).", "ωB97M-V single point in our DFT code, with a search for lower electronic states (115 atoms): 2,744 s on 16 vCPUs (AMD EPYC)."]}